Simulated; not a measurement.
{"formula": "CoB", "space_group": "Pnma", "property": "shifts of the vibrations at Γ with pressure", "method": {"name": "harmonic modes at Γ, from force constants by perturbation theory in r²SCAN, in cells with 2% less and more volume, with the shape and atoms relaxed", "program": "The DFT code, with our own scripts for the modes and their slopes", "known_error": "In our only test on a metal, Sb, the slope was nearly twice the measured one, while in 14 insulators without moments, half of 62 measured slopes, all under 10 cm⁻¹ per GPa, were met within 0.4."}, "notes": ["A Grüneisen parameter is −d ln ν/d ln V, and a slope is that times the frequency over the bulk modulus, both at zero pressure and 0 K.", "In our tests, two codes' Grüneisen parameters differed by up to 0.15 for lines above 170 cm⁻¹, and mostly by up to 0.4 for those from 90 to 150, and none under 90 was compared.", "The k-points can move a metal's low modes far: in our tests a denser mesh raised one by half in one metal, and made a large imaginary one real in another."], "caution": "Some of these results are doubtful; see the notes after them.", "values": {"highest_mode_slope_cm-1_per_GPa": 3.1, "highest_mode_gruneisen_parameter": 1.35, "least_gruneisen_parameter_of_modes_from_50_cm-1": 1.06, "modes": [{"frequency_cm-1": 202, "symmetry": "B3g", "allowed_in": "Raman", "gruneisen_parameter": 2.57, "slope_cm-1_per_GPa": 1.6, "kinetic_energy_and_motion": "Co 100%"}, {"frequency_cm-1": 206, "symmetry": "Ag", "allowed_in": "Raman", "gruneisen_parameter": 3.15, "slope_cm-1_per_GPa": 2.0, "kinetic_energy_and_motion": "Co 98%"}, {"frequency_cm-1": 233, "symmetry": "B1u", "allowed_in": "infrared", "gruneisen_parameter": 2.08, "slope_cm-1_per_GPa": 1.5, "kinetic_energy_and_motion": "Co 97%"}, {"frequency_cm-1": 245, "symmetry": "Ag", "allowed_in": "Raman", "gruneisen_parameter": 1.83, "slope_cm-1_per_GPa": 1.4, "kinetic_energy_and_motion": "Co 99%"}, {"frequency_cm-1": 273, "symmetry": "B3u", "allowed_in": "infrared", "gruneisen_parameter": 1.06, "slope_cm-1_per_GPa": 0.9, "kinetic_energy_and_motion": "Co 85%"}, {"frequency_cm-1": 284, "symmetry": "Au", "allowed_in": "neither Raman nor infrared", "gruneisen_parameter": 1.7, "slope_cm-1_per_GPa": 1.5, "kinetic_energy_and_motion": "Co 95%"}, {"frequency_cm-1": 292, "symmetry": "B2g", "allowed_in": "Raman", "gruneisen_parameter": 2.15, "slope_cm-1_per_GPa": 1.9, "kinetic_energy_and_motion": "Co 97%"}, {"frequency_cm-1": 312, "symmetry": "B1g", "allowed_in": "Raman", "gruneisen_parameter": 1.48, "slope_cm-1_per_GPa": 1.4, "kinetic_energy_and_motion": "Co 99%"}, {"frequency_cm-1": 353, "symmetry": "B2g", "allowed_in": "Raman", "gruneisen_parameter": 1.62, "slope_cm-1_per_GPa": 1.8, "kinetic_energy_and_motion": "Co 98%"}, {"frequency_cm-1": 461, "symmetry": "B2u", "allowed_in": "infrared", "gruneisen_parameter": 2.16, "slope_cm-1_per_GPa": 3.1, "kinetic_energy_and_motion": "B 85%, Co 15%"}, {"frequency_cm-1": 470, "symmetry": "Au", "allowed_in": "neither Raman nor infrared", "gruneisen_parameter": 1.89, "slope_cm-1_per_GPa": 2.7, "kinetic_energy_and_motion": "B 95%"}, {"frequency_cm-1": 509, "symmetry": "Ag", "allowed_in": "Raman", "gruneisen_parameter": 1.51, "slope_cm-1_per_GPa": 2.4, "kinetic_energy_and_motion": "B 98%"}, {"frequency_cm-1": 517, "symmetry": "B3u", "allowed_in": "infrared", "gruneisen_parameter": 1.95, "slope_cm-1_per_GPa": 3.1, "kinetic_energy_and_motion": "B 81%, Co 19%"}, {"frequency_cm-1": 545, "symmetry": "B1u", "allowed_in": "infrared", "gruneisen_parameter": 1.88, "slope_cm-1_per_GPa": 3.2, "kinetic_energy_and_motion": "B 83%, Co 17%"}, {"frequency_cm-1": 550, "symmetry": "B3u", "allowed_in": "infrared", "gruneisen_parameter": 1.81, "slope_cm-1_per_GPa": 3.1, "kinetic_energy_and_motion": "B 88%"}, {"frequency_cm-1": 564, "symmetry": "B2g", "allowed_in": "Raman", "gruneisen_parameter": 1.38, "slope_cm-1_per_GPa": 2.4, "kinetic_energy_and_motion": "B 98%"}, {"frequency_cm-1": 631, "symmetry": "B1u", "allowed_in": "infrared", "gruneisen_parameter": 1.46, "slope_cm-1_per_GPa": 2.8, "kinetic_energy_and_motion": "B 99%"}, {"frequency_cm-1": 643, "symmetry": "Ag", "allowed_in": "Raman", "gruneisen_parameter": 1.49, "slope_cm-1_per_GPa": 3.0, "kinetic_energy_and_motion": "B 99%; stretches B–B"}, {"frequency_cm-1": 660, "symmetry": "B2g", "allowed_in": "Raman", "gruneisen_parameter": 1.52, "slope_cm-1_per_GPa": 3.1, "kinetic_energy_and_motion": "B 98%; stretches B–B"}, {"frequency_cm-1": 729, "symmetry": "B1g", "allowed_in": "Raman", "gruneisen_parameter": 1.39, "slope_cm-1_per_GPa": 3.1, "kinetic_energy_and_motion": "B 99%; stretches B–B"}, {"frequency_cm-1": 735, "symmetry": "B3g", "allowed_in": "Raman", "gruneisen_parameter": 1.35, "slope_cm-1_per_GPa": 3.1, "kinetic_energy_and_motion": "B 100%; stretches B–B"}], "bulk_modulus_GPa": 324, "percent_change_of_axes_for_1_percent_of_volume": {"a": 0.44, "b": 0.29, "c": 0.27}}, "structure": {"cell": {"a": 5.114, "b": 3.044, "c": 3.881}, "sites": [["Co", "4c", 0.1771, 0.25, 0.1275], ["B", "4c", 0.0323, 0.25, 0.6251]], "relaxed_in": "r²SCAN", "starting_structure": "a measured one from the Crystallography Open Database"}, "ground_state": {"method": "r²SCAN", "program": "dft", "energy_above_hull_meV_per_atom": 0, "magnetic_order": "none"}, "notes_on_the_results": {"notes": ["If it's really a metal, free electrons largely hide the infrared lines.", "A separate calculation of its harmonic spectrum, by frozen waves, found no imaginary mode at its own wavevectors.", "The remaining notes are on the crystal's structure and ground state.", "The ground state's bands, in r²SCAN, touch or overlap only slightly, and that functional can close a real gap."]}, "run_times": {"this_property": ["r²SCAN relaxation in a fixed cell, 6 runs (8 atoms, 1,386 k-points): from 9 s (2 steps) to 14 s (3 steps) on 16 vCPUs, summing to 67 s.", "r²SCAN DFPT Γ-point phonons with their ground state, 3 runs (8 atoms, 1,386 k-points): 5.9 to 6.5 min each on 16 vCPUs (AMD EPYC), summing to 18 min.", "Together these used 5.2 vCPU-hours."]}}